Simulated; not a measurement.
{"formula": "La2O2(O2)", "space_group": "C2/m", "property": "surface energy and band edges", "of": {"face": "(0 0 1)", "termination": "O, with La at 0.61 Å beneath it as cut"}, "method": {"name": "r²SCAN on a slab, with HSE06 for the band edges that are marked so", "program": "dft", "known_error": "In our tests on ten faces, ionisation energies were on average 0.4 eV off in HSE06 and 0.8 in r²SCAN, and up to 1.1 and 1.7 too low (MgO), and seven faces' affinities 0.3 and 0.4 eV off on average, and up to 0.9 and 1.2; the surface energy is untested."}, "notes": ["The cut breaks 14.2 La–O (2.45 Å) bonds per nm², for the two new faces together.", "The slab is bare and stoichiometric. A learned potential (PET-OMat) chose its cut and starting positions, from which r²SCAN relaxed it, with its middle held. A reconstruction may have been missed.", "The remaining notes are on the crystal's structure and ground state.", "The gap in r²SCAN is typically 20 to 30% too narrow, by our tests."], "structure": {"cell": {"a": 6.811, "b": 4.126, "c": 6.684, "beta": 97.84}, "sites": [["La", "4i", 0.2009, 0, 0.2312], ["O", "4i", 0.1533, 0, 0.8614], ["O", "4i", 0.4271, 0, 0.5728]], "relaxed_in": "r²SCAN", "starting_structure": "a calculated one from the Open Quantum Materials Database", "slab": {"atoms": 18, "thickness_A": 19.9, "surface_cell": {"a": 3.98, "b": 3.98, "gamma": 62.4}}}, "values": {"surface_energy_J_per_m2": 0.83, "ionisation_energy_eV": 5.3, "electron_affinity_eV": 1.34, "ionisation_energy_hse06_eV": 6.11, "electron_affinity_hse06_eV": 0.84, "gap_at_face_eV": 3.96, "tensile_surface_stress_averaged_over_directions_N_per_m": 2.7, "outer_atoms_move_out_from_slab_middle_A": {"O": -0.09}}, "ground_state": {"method": "r²SCAN", "program": "dft", "energy_above_hull_meV_per_atom": 0, "magnetic_order": "none"}, "run_times": {"this_property": ["The learned potential PET-OMat, first guess at the structure, which DFT may not use (6 atoms): 7 s on 4 vCPUs (AMD EPYC).", "The learned potential PET-OMat, screening and relaxations of candidate slabs, 3 runs (at most 128 atoms): from 25 s (1 face) to 2.4 min (12 faces) on 16 vCPUs (Intel Xeon), summing to 3.3 min.", "r²SCAN relaxation in a fixed cell, 5 runs (cell with vacuum): from 11 s (18 atoms, 25 k-points, 5 steps) to 23 s (42 atoms, 15 k-points, 5 steps) on 16 vCPUs (AMD EPYC), summing to 80 s.", "r²SCAN relaxation in a fixed cell (12 atoms, 25 k-points, cell with vacuum, 5 steps): 12 s on 4 vCPUs (AMD EPYC).", "r²SCAN single point, 3 runs (cell with vacuum): from 14 s (30 atoms, 18 k-points) to 20 s (42 atoms, 18 k-points) on 16 vCPUs (AMD EPYC), summing to 51 s.", "r²SCAN single point, 9 runs: from 7 s (6 atoms, 144 k-points) to 35 s (30 atoms, 15 k-points, cell with vacuum) on 4 vCPUs (AMD EPYC), summing to 2.4 min.", "r²SCAN single point with band energies, 3 runs (cell with vacuum): from 20 s (18 atoms, 36 k-points, bands at 34 k-points) to 40 s (42 atoms, 15 k-points, bands at 32 k-points) on 16 vCPUs (AMD EPYC), summing to 1.7 min.", "r²SCAN single point with band energies, 2 runs (6 atoms, bands at 1 k-point): 5 s (64 k-points) and 5 s (75 k-points) on 4 vCPUs (AMD EPYC).", "HSE06 single point with band energies (6 atoms, 64 k-points, bands at 7 k-points): 9 s on 16 vCPUs (AMD EPYC).", "HSE06 single point, 3 runs (cell with vacuum): from 50 s (12 atoms, 16 k-points) to 7.6 min (30 atoms, 8 k-points) on 16 vCPUs (AMD EPYC), summing to 14 min.", "Together these used 5.8 vCPU-hours.", "These runs were for 3 cuts of its faces together."]}}